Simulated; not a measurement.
{"formula": "La3NiAu", "space_group": "C2/m", "property": "Mössbauer parameters", "of": {"nucleus": "197Au"}, "method": {"name": "r²SCAN", "program": "dft", "known_error": "Those of linear gold(I) were 11 to 38% too small, and those of square-planar gold(III) up to 1.9 mm/s off, most of all where the measured one is near zero. These runs use the DFT code's usual PAW data, as the ground state did."}, "notes": ["The hyperfine field rests on the calculated magnetic order, leaves out its orbital and dipolar parts, which can be as large, and isn't given as a value. It has hardly been tested at this nucleus, and may be several times off.", "Spin–orbit coupling is left out, which can move the gradients at and beside Au. In our tests it moved some heavy elements' by next to nothing, and Bi's in Bi₂Se₃ by over half.", "The gradients are those of the magnetic state, whose order, uneven filling of the orbitals or slight distortion can give a site a gradient or an asymmetry that the structure's symmetry forbids.", "The line was fitted to shifts from −1.47 to +2.45 mm/s, so one outside that range may be further off."], "caution": "The crystal's structure or ground state is in some doubt; see the notes after the results.", "structure": {"cell": {"a": 16.359, "b": 4.023, "c": 8.595, "beta": 94.76}, "sites": [["La", "4i", 0.0497, 0, 0.3115], ["La", "4i", 0.2395, 0, 0.7019], ["La", "4i", 0.3924, 0, 0.0366], ["Ni", "4i", 0.213, 0, 0.0698], ["Au", "4i", 0.4033, 0, 0.4199]], "relaxed_in": "r²SCAN", "starting_structure": "a calculated one from the Alexandria database"}, "values": {"sites": {"Au": {"isomer_shift_mm_per_s": null, "quadrupole_splitting_mm_per_s": -2.18, "Vzz_1e21_V_per_m2": -19.5, "asymmetry": 0.59, "Vzz_axis": "at 77° to its shortest bond (to La)", "contact_hyperfine_field_T": null}}}, "ground_state": {"method": "r²SCAN", "program": "dft", "energy_above_hull_meV_per_atom": 17, "magnetic_order": "ferromagnetic", "kind_of_order_is_decided_in_this_method": false}, "notes_on_the_results": {"notes": ["The parameters are for atoms at rest. Velocities are for the γ ray of 77.3 keV. The splitting has the sign of eQVzz, for the ground level's tabulated quadrupole moment Q of +547 mb (Stone, IAEA, INDC(NDS)-0833, 2021).", "At Au the isomer shift comes out as +7.19 mm/s.", "At Au the calculation gives a contact hyperfine field of +26.1 T, counted as positive along the crystal's net spin moment.", "By Löwdin's projections in the DFT code, Au's d orbitals hold 9.58 electrons, and dxy + dx²−y² − (dxz + dyz)/2 − dz² is −0.01, with z along the axis of Vzz. These counts move charge from anions to cations, so they compare only between sites with like neighbours, and to about 0.03 electron. A positive imbalance makes Vzz more positive, but uneven p orbitals, which aren't counted, often outweigh it.", "The isomer shift is against a source in Pt, from the density at the nucleus by a straight line that is fitted to the measured shifts of 12 sites. It misses those by nearly a fifth of their range, so the shift isn't given as a value.", "The remaining notes are on the crystal's structure and ground state.", "The magnetic order is undecided, since a rougher run with opposed spins, which are slight within the atomic spheres, ended near or below parallel spins and wasn't followed up. DFT often gives a metal weak moments that the real one lacks, so this one's may not be real."]}, "run_times": {"this_property": ["r²SCAN single point with electric field gradients (10 atoms, 1,470 k-points, spin-polarised): 9.8 min on 16 vCPUs (Intel Xeon).", "r²SCAN single point with electric field gradients on a coarser k-mesh as a check (10 atoms, 768 k-points, spin-polarised): 7.0 min on 16 vCPUs (Intel Xeon).", "r²SCAN single point (10 atoms, 360 k-points, spin-polarised): 97 s on 16 vCPUs (AMD EPYC).", "Together these used 4.9 vCPU-hours."]}}